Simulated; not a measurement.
{"formula": "Cu2GaTeS2", "space_group": "Cc", "property": "relaxed structure and formation energy", "method": {"name": "r²SCAN", "program": "dft", "known_error": "On compounds other than oxides and halides in our tests, it missed measured formation enthalpies by 0.06 eV per atom and volumes by 1.6% on average. Its competing phases and elements may have used any of our builds. Put on one zero, their energies agreed within 0.13 meV per atom in nine of ten, but about one magnetic run in fifty ended in another state."}, "notes": ["A learned potential took the relaxation's first steps, and DFT finished it. No distortion of lower symmetry was looked for, except any that an order of spins or orbitals brings, so the crystal may be unstable against one.", "The values with spin–orbit coupling rest on a further run, with no atom moved. All the others leave it out.", "The hull is built from a list of measured and predicted phases of these elements, in the same method. Most of those were relaxed by a learned potential and then loosely by DFT, which in a few left the potential's cell as it was.", "In our tests the cohesive energies of 22 transition metals missed by 0.4 eV per atom on average, and a compound carries its elements' errors in proportion.", "The states at the Fermi level are averaged over about 0.1 eV.", "A label such as Cu1 counts that element's sites, in the structure's order.", "The formation energy is relative to fcc Cu, α-Ga, trigonal Te and orthorhombic S₈.", "Our list of phases has no other structure of this formula, so none was compared."], "structure": {"cell": {"a": 6.741, "b": 11.556, "c": 6.743, "beta": 109.15}, "sites": [["Cu", "4a", 0, 0.08, 0], ["Cu", "4a", 0.0594, 0.2305, 0.5033], ["Ga", "4a", 0.0633, 0.399, 0.0409], ["Te", "4a", 0.4066, 0.0917, 0.1321], ["S", "4a", 0.4142, 0.2572, 0.6458], ["S", "4a", 0.4194, 0.4159, 0.1446]], "relaxed_in": "r²SCAN", "before_relaxation": {"source": "a calculated one from the Open Quantum Materials Database", "space_group": "Cc", "cell": {"a": 6.779, "b": 11.661, "c": 6.783, "beta": 109.12}, "sites": [["Cu", "4a", 0, 0.0804, 0], ["Cu", "4a", 0.0585, 0.2313, 0.5019], ["Ga", "4a", 0.0654, 0.399, 0.0421], ["Te", "4a", 0.4062, 0.0917, 0.1314], ["S", "4a", 0.4135, 0.2574, 0.6449], ["S", "4a", 0.4227, 0.4157, 0.1445]]}}, "values": {"formation_energy_eV_per_atom": -0.441, "energy_above_hull_meV_per_atom": 64, "cohesive_energy_eV_per_atom": 3.58, "band_gap_eV": 0.0, "states_at_fermi_level_per_eV_per_atom": 0.52, "unenhanced_sommerfeld_coefficient_mJ_per_K2_per_mol_of_atoms": 1.21, "density_g_per_cm3": 5.2, "volume_Å3_per_atom": 20.67, "magnetic_order": "none", "formation_energy_with_spin_orbit_eV_per_atom": -0.439, "band_gap_with_spin_orbit_eV": 0.0, "states_at_fermi_level_with_spin_orbit_per_eV_per_atom": 0.52, "dimensions_of_bonding": 3, "is_polar": true, "nearest_neighbours_Å": {"Cu–S": 2.28, "Ga–S": 2.28, "Cu–Te": 2.57}, "neighbours": {"Cu1": "3 S at 2.28 Å and 1 Te at 2.59 Å [CuS₃Te tetrahedron, angles 101 to 117°]", "Cu2": "3 S at 2.29 Å and 1 Te at 2.57 Å [CuS₃Te, with angles of 101 to 117°]", "Ga": "2 S at 2.28 and 2.29 Å (120° apart) and 2 Te at 2.61 and 2.62 Å [GaS₂Te₂ tetrahedron, angles 99 to 120°]", "Te": "2 Cu at 2.57 and 2.59 Å and 2 Ga at 2.61 and 2.62 Å", "S1": "3 Cu (1 at 2.28 and 2 at 2.29 Å) and 1 Ga at 2.29 Å", "S2": "3 Cu (2 at 2.28 and 1 at 2.29 Å) and 1 Ga at 2.28 Å"}, "shortest_distances_of_other_pairs_Å": {"Cu–Ga": 3.51, "Cu–Cu": 3.61}, "lowest_mixture_of_other_formulas": [{"formula": "CuGaS2", "space_group": "I-42d", "share_of_atoms": 0.667, "formation_energy_eV_per_atom": -0.712, "structure_is_from": "the Materials Project"}, {"formula": "CuTe", "space_group": "C2/m", "share_of_atoms": 0.333, "formation_energy_eV_per_atom": -0.091, "structure_is_from": "our own calculations"}], "energy_above_that_mixture_meV_per_atom": 64}, "notes_on_the_results": {"notes": ["Through its 1 Te and 3 S, each Cu shares corners with 7 Cu (Cu–S/Te–Cu 104 to 119°) and 5 Ga. Through its 2 Te and 2 S, Ga shares corners with 10 Cu and 2 Ga (Ga–Te–Ga 103°).", "The CuTe in the mixture lies 12 meV per atom below a measured form, which is in space group Pmmn (COD 1526237).", "No lower state came from starting with parallel or opposed spins."]}, "run_times": {"relaxation_and_ground_state": ["The learned potential PET-MAD, first guess at the structure, which DFT may not use (12 atoms): 18 s on 4 vCPUs (Intel Xeon).", "r²SCAN single point, 3 runs (12 atoms): from 24 s (36 k-points, spin-polarised) to 29 s (160 k-points, light settings) on 4 vCPUs (AMD EPYC), summing to 80 s.", "r²SCAN single point, 9 runs: from 12 s (12 atoms, 135 k-points, spin-polarised, light settings) to 38 s (24 atoms, 80 k-points, spin-polarised, light settings) on 16 vCPUs (AMD EPYC), summing to 3.2 min.", "r²SCAN relaxation (12 atoms, 180 k-points, 5 steps): 19 s on 16 vCPUs (AMD EPYC).", "r²SCAN single point with band energies (12 atoms, 192 k-points, bands at 272 k-points): 32 s on 16 vCPUs (AMD EPYC).", "r²SCAN single point with density of states (12 atoms, 84 k-points, 672-point k-mesh for the density of states): 20 s on 16 vCPUs (AMD EPYC).", "r²SCAN+SOC single point with density of states (12 atoms, 84 k-points, 672-point k-mesh for the density of states): 74 s on 16 vCPUs (AMD EPYC).", "Together these used 96 vCPU-minutes."]}}